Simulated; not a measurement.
{"formula": "SrCaMg2Sn2", "space_group": "P3m1", "property": "Seebeck coefficient against doping and temperature", "of": {"carriers": "holes"}, "method": {"name": "Boltzmann equation at a constant relaxation time, on HSE06's bands with spin–orbit coupling, as our own script fitted them to its levels and r²SCAN's", "program": "The DFT code and BoltzTraP2 26.3.1", "known_error": "In our tests on five undoped semimetals at 300 K, it had the wrong sign in two, and missed the measured coefficients by 8 to 79 μV/K, while it gave another, Fe₂VAl, a false gap of about 1 eV. In later tests with the DFT code on ScAs and WSi₂, whose bands overlap by over 1 eV, it had the right signs, and missed their small coefficients by up to 7 μV/K. Our only test on a doped crystal whose bands overlap by over 0.1 eV in r²SCAN was Cu₃SbSe₄, which is really a semiconductor, and there it missed measured coefficients by up to 370 μV/K. Our checks add no k-points between the lines that a note describes, so a value can occasionally be off by several times what they show, above all where many bands cross near an edge, as in a supercell."}, "notes": ["Each mass is that of one parabolic band with as many holes and the same conductivity or Seebeck coefficient. Those are of the holes alone, and count the undoped crystal's own among them.", "The values without an axis are for grains of all orientations side by side.", "While one sign of carrier conducts, the coefficient depends on how the relaxation time changes with energy, and not on its length. The second set of values has scattering in proportion to the density of states, which in doped crystals missed measurements by more, nearly always falling short, and sometimes had the wrong sign. Among undoped semimetals it had the measured sign in CoSi, NbP, NbAs, TaAs and ScAs, but on r²SCAN's bands not in Fe₂VAl.", "Doping only moves the Fermi level in the static crystal's bands, which is crude at 10²¹ per cm³. Phonon drag and polarons are left out, and whether the crystal can be so doped or so heated isn't calculated."], "caution": "Some of these results are doubtful; see the notes after them.", "values": {"net_doping_per_cm3": [1e+18, 1e+19, 1e+20, 1e+21], "seebeck_coefficient_microvolt_per_K": {"300 K": [-24, -24, -20, 19], "600 K": [-41, -40, -30, 38], "900 K": [-50, -49, -37, 53]}, "seebeck_coefficient_with_scattering_by_density_of_states_microvolt_per_K": {"300 K": [-15, -14, -8, -1], "600 K": [-19, -19, -9, 0], "900 K": [-23, -22, -14, 2]}, "seebeck_coefficient_by_axis_microvolt_per_K": {"a": {"300 K": [-37, -37, -36, 22], "600 K": [-64, -64, -58, 42], "900 K": [-80, -79, -70, 55]}, "c": {"300 K": [10, 11, 13, 17], "600 K": [21, 22, 27, 33], "900 K": [31, 32, 38, 50]}}, "conductivity_over_relaxation_time_1e18_per_ohm_m_s": {"300 K": [33, 33, 29, 52], "600 K": [35, 35, 32, 52], "900 K": [39, 38, 36, 52]}, "conductivity_over_relaxation_time_by_axis_1e18_per_ohm_m_s": {"a": {"300 K": [36, 35, 29, 43], "600 K": [38, 38, 32, 43], "900 K": [42, 42, 37, 43]}, "c": {"300 K": [28, 28, 29, 71], "600 K": [29, 29, 31, 71], "900 K": [31, 31, 33, 70]}}, "undoped_seebeck_coefficient_microvolt_per_K": {"300 K": -24, "600 K": -41, "900 K": -50}, "undoped_seebeck_coefficient_with_scattering_by_density_of_states_microvolt_per_K": {"300 K": -15, "600 K": -20, "900 K": -23}, "undoped_seebeck_coefficient_by_axis_microvolt_per_K": {"a": {"300 K": -37, "600 K": -64, "900 K": -80}, "c": {"300 K": 10, "600 K": 21, "900 K": 31}}, "undoped_conductivity_over_relaxation_time_1e18_per_ohm_m_s": {"300 K": 33, "600 K": 35, "900 K": 39}, "undoped_conductivity_over_relaxation_time_by_axis_1e18_per_ohm_m_s": {"a": {"300 K": 36, "600 K": 38, "900 K": 42}, "c": {"300 K": 28, "600 K": 29, "900 K": 31}}, "undoped_carriers_of_each_sign_per_cm3": {"300 K": 1.6e+20, "600 K": 1.8e+20, "900 K": 2.1e+20}, "fermi_level_below_the_valence_band_top_eV": {"300 K": [0.29, 0.29, 0.32, 0.69], "600 K": [0.29, 0.29, 0.33, 0.68], "900 K": [0.3, 0.3, 0.33, 0.66]}, "conductivity_mass_in_electron_masses": {"300 K": [0.34, 0.34, 0.36, 0.54], "600 K": [0.36, 0.36, 0.37, 0.54], "900 K": [0.38, 0.39, 0.4, 0.55]}, "seebeck_mass_in_electron_masses": {"300 K": [0.4, 0.4, 0.41, 0.64], "600 K": [0.41, 0.41, 0.42, 0.64], "900 K": [0.43, 0.43, 0.44, 0.65]}, "highest_power_factor_over_relaxation_time_1e10_W_per_m_K2_s": {"300 K": 1.9, "600 K": 7.5, "900 K": 15}, "doping_at_that_power_factor_per_cm3": {"300 K": 1e+21, "600 K": 1e+21, "900 K": 1e+21}, "seebeck_coefficient_at_that_power_factor_microvolt_per_K": {"300 K": 19, "600 K": 38, "900 K": 53}, "overlap_of_these_bands_eV": 0.43}, "structure": {"cell": {"a": 4.947, "c": 8.018}, "sites": [["Sr", "1a", 0, 0, 0], ["Ca", "1a", 0, 0, 0.4978], ["Mg", "1b", "1/3", "2/3", 0.3001], ["Mg", "1c", "2/3", "1/3", 0.7656], ["Sn", "1b", "1/3", "2/3", 0.7003], ["Sn", "1c", "2/3", "1/3", 0.2206]], "relaxed_in": "r²SCAN", "starting_structure": "a calculated one from the Open Quantum Materials Database"}, "ground_state": {"method": "r²SCAN", "program": "dft", "energy_above_hull_meV_per_atom": 50, "magnetic_order": "none"}, "notes_on_the_results": {"notes": ["The bands are r²SCAN's, corrected by a fit to HSE06's own levels at 49 k-points. Near the edges the fit misses a point that is left out of it by about 4 meV, on average.", "The bands have an overlap of 0.43 eV, against an overlap of 0.40 eV in r²SCAN with spin–orbit coupling. A narrow gap or an overlap can change much with the method, and these results with it.", "Within 0.3 eV of their top, the valence bands have maxima at a point near k = (0.02, 0.01, 0) (one valley, in one spin–orbit branch) and at Γ (one valley, 0.16 eV lower). Here k is in the reciprocal axes of the conventional cell. Valleys with a barrier of under 15 meV between them count as one. Where the coupling parts the spins, a valley that is named for a point may lie beside it. Where two bands cross, the interpolation can make the crossing look like a valley.", "The sums count the calculated bands' states within 1.2 eV of the band edges, with BoltzTraP2's limit on the Fermi function's argument (fd._FD_XMAX) set to 60. For the second set, our script finds the mean squared velocity at each energy in bins of 0.005 meV, on up to eight randomly shifted k-meshes.", "BoltzTraP2 interpolated the bands from 2,202 k-points that symmetry leaves distinct, and misses further points near the edges by about 1 meV. The crystal's lattice planes lie up to 8.0 Å apart, so each k-point near a band edge was put on a line of 16 across the zone, at right angles to those planes. As a check, the sums were repeated with lines of half as many, and with a Fourier series that is smoother from one line to the next, and on a coarser mesh of the interpolated bands, each time with other random shifts. That changes the given tables of Seebeck coefficients and conductivities by 1% or less, with a coefficient's size taken as at least 86 μV/K and at most 500.", "If the real crystal has a gap, even HSE06 may leave it too narrow or closed, since the structure was relaxed without one, which can move the bonds that set it.", "The undoped crystal's own electrons and holes change the coefficient by 10 μV/K or more up to 10²⁰ per cm³ at 300 K, up to 10²⁰ at 600 K and up to 10²⁰ at 900 K, and the second set's often at heavier doping and lower temperature too. Those values, of which some even have their sign reversed, hang on the overlap, and on giving electrons and holes the same relaxation time.", "The undoped values hang on the overlap, and the coefficient above all on the assumption that electrons and holes have the same relaxation time.", "The highest power factor is sought among the dopings of 10¹⁷ to 10²¹ per cm³ that give the coefficient the carriers' own sign, and leave the Fermi level within 0.5 eV of the overlap. At 300, 600 and 900 K it is still rising at one of those limits. At 300, 600 and 900 K its coefficient is under 100 μV/K in size, so the carriers' own conduction of heat would leave a poor thermoelectric."]}, "run_times": {"this_property": ["r²SCAN+SOC single point with band energies, 8 runs (6 atoms, 375 k-points): from 17 s to 52 s (both of those: bands at 129 k-points) on 16 vCPUs, summing to 3.5 min.", "Gaussian-process model of a hybrid's correction to the bands, 3 runs: 1 to 2 s each on 4 vCPUs (AMD EPYC), summing to 5 s.", "HSE06+SOC single point with band energies, 2 runs (6 atoms, 36 k-points, light settings): 96 s (bands at 23 k-points) and 3.3 min (bands at 19 k-points) on 16 vCPUs.", "r²SCAN+SOC single point with band energies, 9 runs (6 atoms, 375 k-points): from 46 s to 86 s (both of those: bands at 171 k-points) on 16 vCPUs (Intel Xeon), summing to 10 min.", "BoltzTraP2, band interpolation and Boltzmann transport, 4 runs (6 atoms, 14 bands): from 72 s to 4.3 min (both of those: 2,202 irreducible k-points) on 4 vCPUs (Intel Xeon), summing to 11 min.", "BoltzTraP2, band interpolation and search for valleys (6 atoms, 14 bands, 665 irreducible k-points): 49 s on 4 vCPUs (Intel Xeon).", "Together these used 5.7 vCPU-hours."]}}